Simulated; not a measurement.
{"material": "amorphous SiO₂/largely crystalline HfO₂ with an oxide layer of 75% Nb and 25% Ta", "family": "dipole layers between amorphous silica and largely crystalline hafnia", "design": {"dopant": "Ta", "codopant": "Nb", "share": 75}, "added_cations_1e14_per_cm2": {"Nb": 5.44, "Ta": 1.81}, "method": "Learned potentials made this structure. NEP89 quenched the two films, and PET-MAD relaxed them, and then, with every mass set to 25 u, melted the middle of the stack at 5000 K, held it at 3200 K for 4.5 ps, cooled it to 1400 K in 9 ps and then to 100 K, and relaxed it. r²SCAN at 500 eV (PAW, Γ point, dipole correction) then relaxed it for up to 12 steps, towards 0.12 eV/Å. Atoms tagged 0 stayed where the potentials put them, and those tagged 2 moved as one body. The undoped stacks' and crystalline oxides' values were calculated beforehand in the DFT code, with the same PAW files. A threshold shift is the vacuum step of a blank, which is the same stack with a layer of HfO₂, less this stack's.", "check_against_measurements": "This method missed its check: for six elements, differences between mean shifts were 0.32 V off, where 0.25 was allowed and predicting no change gives 0.44. That supports a large change's direction, and not its size. The other quantities are unchecked. No measured shift was compared for Nb.", "limits": "There is no silicon channel, gate metal or fixed charge, and the layer was put at the interface by hand. The potentials have no explicit long-range electrostatics. PET-MAD's energies favour large dipoles more than r²SCAN's do, so it probably exaggerates differences between layers. The slab's free faces can set its gap. The melt's height is fixed by an assumed volume for each oxide, which the added thickness mostly repeats.", "note": "This is one small glass. Its step scatters from glass to glass by 0.6 to 1.2 V, depending on the layer, so only the mean of many is a prediction. A state's shares are as the DFT code divides it among the atoms, and another division would give other shares.", "zero_of_the_shifts": "The blank only adds HfO₂ to HfO₂, which should shift nothing, yet its vacuum step lies 0.26 ± 0.05 V from that of the stack with no layer, for an unknown cause. So the zero of these shifts is unsure by about that much, and those from the blank were mostly more negative than the measured ones.", "threshold_shift_of_all_cells_V": {"mean": -0.292, "standard_error": 0.065, "cells": 128, "mean_from_the_stack_with_no_layer": -0.027}, "r2SCAN": {"vacuum_step_hafnia_less_silica_eV": -1.153, "slab_gap_eV": 3.066, "highest_filled_state_shares": {"Si": 0.0, "O": 0.95, "Hf": 0.04, "Nb": 0.0, "Ta": 0.0}, "lowest_empty_state_shares": {"Si": 0.01, "O": 0.32, "Hf": 0.01, "Nb": 0.62, "Ta": 0.03}, "threshold_shift_V": -1.152, "largest_force_left_eV_per_angstrom": 0.099, "dopants": {"Nb": {"effective_coordination_number": 4.98, "oxygen_bond_angstrom": 1.948, "share_of_its_oxygens_on_Si": 0.34, "share_of_its_oxygens_on_Hf": 0.48}, "Ta": {"effective_coordination_number": 4.55, "oxygen_bond_angstrom": 1.904, "share_of_its_oxygens_on_Si": 0.33, "share_of_its_oxygens_on_Hf": 0.33}}, "Si_O_Si_bridges": 41, "oxygens_on_one_Si": 14, "O_O_bonds": 0}, "structure_from_the_learned_potentials": {"cell_angstrom": [10.5, 10.5, 30.0], "elements": "Si O Si Si Si O O Si O O Si O O O O O Si O Si O O O O Si O Si Si O O O O Si O O O Si Si Si O O O Si Si Si Si O Si O O O O O O Si O O Si O O O O O O O O O Si O O Si O O Hf Hf O O O O Hf O Hf O O O O O O O Hf O O O O Hf Hf O O O Hf Hf O O Hf Hf O O O Hf O O O O O O O Hf Hf O Hf O O O O O O O O Hf O Hf O Hf Hf O O Hf O Hf O Hf O Hf Hf O O O O O O O O Nb Nb O O Ta O Nb O O Ta O Nb O Nb O O O O Nb O O", "tags": "0001010000011000011101010110001101000011101101101010110000110100111010112122212111221112112122221221222122112211222122111122111212112112212211111111111111111111111111111111", "positions_angstrom": [[4.517, 4.554, 6.307], [3.075, 4.313, 7.0], [4.161, 9.939, 6.324], [6.599, 6.568, 11.212], [8.043, 7.101, 6.39], [4.328, 0.747, 10.322], [4.951, 3.144, 5.65], [3.866, 0.668, 8.805], [1.1, 3.578, 8.667], [8.564, 9.489, 8.755], [5.426, 1.963, 6.667], [10.03, 9.814, 13.734], [9.307, 3.962, 12.981], [9.339, 2.092, 8.395], [1.422, 2.11, 6.56], [8.844, 5.83, 5.793], [1.598, 0.598, 7.14], [6.986, 2.678, 12.921], [5.23, 10.304, 11.265], [7.748, 7.686, 10.818], [9.036, 8.365, 6.451], [0.804, 8.452, 11.908], [6.899, 2.22, 7.233], [7.64, 4.14, 13.042], [2.257, 0.732, 8.618], [1.242, 7.064, 12.662], [8.057, 9.228, 10.294], [7.51, 6.721, 7.887], [4.508, 1.939, 8.021], [8.569, 0.456, 6.498], [0.871, 7.15, 14.245], [3.212, 8.643, 15.639], [5.689, 4.797, 7.414], [4.15, 9.471, 16.685], [2.621, 10.382, 6.104], [6.006, 6.187, 8.186], [9.541, 4.578, 6.508], [8.461, 1.982, 7.014], [5.527, 7.068, 12.345], [5.872, 6.125, 9.811], [6.615, 9.952, 10.485], [9.264, 9.726, 7.288], [1.386, 1.98, 13.098], [8.981, 6.531, 17.629], [1.624, 3.633, 7.114], [5.597, 0.559, 12.624], [0.026, 9.844, 12.195], [5.227, 0.574, 5.852], [2.847, 6.918, 12.406], [0.638, 4.596, 6.249], [1.242, 3.296, 12.16], [5.017, 7.252, 7.465], [9.227, 9.913, 11.222], [4.136, 7.87, 12.675], [9.304, 4.631, 8.142], [4.519, 5.859, 5.316], [5.155, 7.275, 5.839], [0.322, 10.137, 7.333], [7.257, 5.256, 11.945], [4.23, 9.076, 11.6], [6.736, 7.377, 5.455], [9.931, 2.712, 16.906], [4.384, 8.617, 5.417], [4.37, 9.854, 7.963], [7.657, 6.417, 16.718], [9.753, 3.781, 10.554], [10.499, 4.276, 11.893], [8.979, 3.137, 5.992], [7.006, 3.898, 17.178], [10.008, 3.449, 9.027], [2.831, 2.086, 13.821], [0.473, 5.81, 11.943], [3.668, 2.881, 23.164], [1.867, 6.775, 20.5], [8.912, 1.47, 22.679], [3.671, 1.508, 24.638], [1.921, 3.999, 22.862], [0.239, 0.303, 20.626], [0.17, 2.884, 23.159], [6.992, 2.658, 20.948], [5.404, 1.25, 20.624], [7.311, 0.122, 20.867], [5.417, 1.47, 22.678], [3.666, 6.768, 24.609], [3.943, 8.501, 14.17], [0.304, 5.356, 20.3], [7.21, 7.845, 20.995], [1.924, 9.255, 22.85], [5.421, 6.444, 20.518], [0.101, 7.8, 21.07], [7.169, 4.329, 24.683], [7.378, 5.335, 20.603], [3.666, 4.326, 24.684], [0.172, 8.139, 23.13], [5.417, 5.477, 24.248], [8.917, 3.996, 22.867], [9.685, 10.099, 16.398], [3.675, 9.564, 24.668], [8.922, 0.214, 24.256], [7.192, 9.116, 19.348], [5.417, 3.996, 22.872], [0.171, 4.329, 24.677], [7.172, 8.135, 23.134], [3.667, 3.938, 18.668], [0.168, 6.768, 24.602], [5.414, 6.724, 22.656], [3.726, 2.536, 21.024], [9.073, 6.508, 20.594], [5.426, 9.253, 22.853], [1.921, 6.728, 22.652], [2.135, 8.021, 19.015], [3.712, 10.417, 20.983], [7.166, 1.51, 24.64], [0.173, 9.566, 24.668], [0.171, 1.51, 24.629], [8.58, 1.09, 17.258], [3.673, 8.136, 23.132], [7.166, 6.769, 24.611], [4.698, 0.898, 17.353], [3.73, 7.76, 21.045], [8.7, 7.571, 18.876], [5.157, 4.132, 14.507], [8.913, 6.725, 22.653], [7.176, 9.565, 24.674], [8.82, 2.428, 19.043], [1.902, 2.825, 19.183], [5.503, 10.34, 19.065], [1.92, 5.477, 24.241], [9.07, 5.115, 18.49], [7.166, 2.882, 23.165], [10.38, 2.757, 20.944], [7.098, 3.838, 19.261], [8.919, 5.476, 24.243], [2.994, 0.437, 18.693], [5.44, 4.937, 19.173], [5.424, 0.214, 24.257], [1.925, 1.472, 22.677], [0.118, 3.719, 19.103], [8.921, 9.254, 22.851], [1.924, 0.214, 24.254], [6.679, 1.095, 17.163], [2.18, 1.218, 20.472], [3.748, 9.093, 19.36], [3.256, 5.368, 20.056], [5.051, 1.569, 15.236], [10.3, 4.909, 15.436], [6.802, 9.851, 14.616], [2.791, 7.153, 16.217], [7.18, 8.988, 17.26], [5.735, 6.87, 15.349], [7.678, 4.501, 14.648], [10.386, 8.849, 15.291], [3.639, 3.254, 15.172], [1.537, 4.903, 17.719], [5.185, 2.45, 18.88], [6.508, 1.178, 14.162], [8.71, 7.882, 14.878], [6.142, 5.038, 15.991], [10.346, 7.076, 16.86], [1.746, 9.358, 15.497], [7.046, 8.216, 15.623], [8.163, 1.772, 15.121], [1.407, 5.856, 16.134], [3.356, 2.452, 16.877], [9.083, 1.095, 20.585], [1.009, 0.663, 12.197], [5.435, 7.825, 19.108], [4.422, 4.689, 16.817], [2.338, 4.601, 15.001], [9.53, 3.269, 15.164], [8.772, 10.443, 18.934], [0.304, 2.19, 14.311]]}, "structure_after_r2SCAN": {"cell_angstrom": [10.5, 10.5, 30.0], "elements": "Si O Si Si Si O O Si O O Si O O O O O Si O Si O O O O Si O Si Si O O O O Si O O O Si Si Si O O O Si Si Si Si O Si O O O O O O Si O O Si O O O O O O O O O Si O O Si O O Hf Hf O O O O Hf O Hf O O O O O O O Hf O O O O Hf Hf O O O Hf Hf O O Hf Hf O O O Hf O O O O O O O Hf Hf O Hf O O O O O O O O Hf O Hf O Hf Hf O O Hf O Hf O Hf O Hf Hf O O O O O O O O Nb Nb O O Ta O Nb O O Ta O Nb O Nb O O O O Nb O O", "tags": "0001010000011000011101010110001101000011101101101010110000110100111010112122212111221112112122221221222122112211222122111122111212112112212211111111111111111111111111111111", "positions_angstrom": [[4.517, 4.554, 6.307], [3.075, 4.313, 7.0], [4.161, 9.939, 6.324], [6.694, 6.5, 11.182], [8.043, 7.101, 6.39], [4.361, 0.712, 10.31], [4.951, 3.144, 5.65], [3.866, 0.668, 8.805], [1.1, 3.578, 8.667], [8.564, 9.489, 8.755], [5.426, 1.963, 6.667], [10.2, 9.7, 13.687], [9.45, 3.907, 12.951], [9.339, 2.092, 8.395], [1.422, 2.11, 6.56], [8.844, 5.83, 5.793], [1.598, 0.598, 7.14], [7.174, 2.557, 12.805], [5.276, 10.264, 11.234], [7.823, 7.631, 10.782], [9.036, 8.365, 6.451], [0.933, 8.358, 11.828], [6.899, 2.22, 7.233], [7.774, 4.037, 12.952], [2.257, 0.732, 8.618], [1.371, 6.976, 12.586], [8.12, 9.184, 10.296], [7.51, 6.721, 7.887], [4.508, 1.939, 8.021], [8.569, 0.456, 6.498], [0.989, 7.036, 14.161], [3.33, 8.507, 15.563], [5.689, 4.797, 7.414], [4.281, 9.298, 16.62], [2.621, 10.382, 6.104], [6.006, 6.187, 8.186], [9.541, 4.578, 6.508], [8.461, 1.982, 7.014], [5.654, 7.004, 12.332], [5.904, 6.092, 9.807], [6.692, 9.925, 10.516], [9.264, 9.726, 7.288], [1.498, 1.883, 12.996], [9.104, 6.395, 17.49], [1.624, 3.633, 7.114], [5.591, 0.538, 12.594], [0.15, 9.743, 12.142], [5.227, 0.574, 5.852], [2.976, 6.822, 12.34], [0.638, 4.596, 6.249], [1.346, 3.194, 12.046], [5.017, 7.252, 7.465], [9.325, 9.821, 11.203], [4.248, 7.791, 12.611], [9.304, 4.631, 8.142], [4.519, 5.859, 5.316], [5.155, 7.275, 5.839], [0.322, 10.137, 7.333], [7.371, 5.177, 11.88], [4.328, 8.988, 11.526], [6.736, 7.377, 5.455], [10.071, 2.575, 16.814], [4.384, 8.617, 5.417], [4.37, 9.854, 7.963], [7.766, 6.299, 16.595], [9.769, 3.749, 10.553], [10.62, 4.204, 11.842], [8.979, 3.137, 5.992], [7.119, 3.776, 17.061], [10.008, 3.449, 9.027], [2.954, 1.97, 13.696], [0.61, 5.726, 11.856], [3.754, 2.66, 23.03], [1.962, 6.594, 20.368], [8.997, 1.249, 22.545], [3.756, 1.288, 24.505], [2.007, 3.778, 22.728], [0.317, 0.121, 20.516], [0.255, 2.664, 23.026], [7.089, 2.445, 20.811], [5.492, 1.046, 20.501], [7.395, -0.088, 20.756], [5.502, 1.25, 22.544], [3.752, 6.548, 24.476], [4.056, 8.438, 14.093], [0.411, 5.173, 20.168], [7.29, 7.64, 20.857], [2.009, 9.035, 22.716], [5.51, 6.266, 20.382], [0.193, 7.609, 20.931], [7.254, 4.108, 24.549], [7.501, 5.132, 20.445], [3.751, 4.106, 24.551], [0.258, 7.918, 22.997], [5.502, 5.256, 24.114], [9.003, 3.775, 22.734], [9.792, 9.953, 16.338], [3.76, 9.344, 24.535], [9.007, -0.006, 24.122], [7.281, 8.938, 19.224], [5.502, 3.776, 22.739], [0.256, 4.108, 24.543], [7.257, 7.915, 23.001], [3.743, 3.788, 18.536], [0.254, 6.548, 24.468], [5.5, 6.503, 22.522], [3.811, 2.332, 20.907], [9.176, 6.326, 20.457], [5.512, 9.033, 22.72], [2.007, 6.508, 22.518], [2.233, 7.824, 18.868], [3.794, 10.222, 20.841], [7.252, 1.29, 24.506], [0.259, 9.346, 24.535], [0.256, 1.289, 24.496], [8.683, 0.959, 17.156], [3.758, 7.916, 22.998], [7.252, 6.548, 24.477], [4.79, 0.763, 17.255], [3.826, 7.579, 20.901], [8.795, 7.416, 18.748], [5.297, 3.948, 14.398], [8.998, 6.504, 22.519], [7.261, 9.345, 24.54], [8.907, 2.268, 18.915], [1.997, 2.664, 19.069], [5.597, 10.16, 18.942], [2.006, 5.256, 24.107], [9.227, 4.979, 18.321], [7.252, 2.662, 23.032], [10.448, 2.576, 20.807], [7.179, 3.647, 19.141], [9.004, 5.256, 24.109], [3.075, 0.259, 18.563], [5.529, 4.747, 19.058], [5.509, -0.006, 24.124], [2.01, 1.252, 22.543], [0.217, 3.549, 18.971], [9.007, 9.033, 22.717], [2.01, -0.006, 24.121], [6.787, 0.988, 17.121], [2.275, 1.033, 20.336], [3.839, 8.903, 19.204], [3.358, 5.194, 19.94], [5.16, 1.427, 15.18], [10.391, 4.799, 15.387], [6.922, 9.757, 14.481], [2.945, 6.994, 16.091], [7.27, 8.866, 17.124], [5.84, 6.731, 15.222], [7.787, 4.396, 14.557], [10.515, 8.71, 15.248], [3.75, 3.122, 15.061], [1.686, 4.76, 17.592], [5.231, 2.273, 18.765], [6.616, 1.085, 14.082], [8.818, 7.782, 14.772], [6.257, 4.915, 15.876], [10.474, 6.968, 16.744], [1.869, 9.223, 15.465], [7.145, 8.097, 15.492], [8.272, 1.667, 15.062], [1.543, 5.718, 16.014], [3.431, 2.312, 16.748], [9.168, 0.915, 20.454], [1.123, 0.566, 12.1], [5.532, 7.632, 18.962], [4.529, 4.546, 16.684], [2.432, 4.46, 14.858], [9.642, 3.157, 15.083], [8.854, 10.283, 18.82], [0.423, 2.094, 14.213]]}, "run_times": ["melt and quench of 2 cells with the learned potential PET-MAD, 64 runs (172 atoms): 2,526 to 6,703 s each on 4 vCPUs (AMD EPYC, Intel Xeon).", "r²SCAN relaxation, 128 runs (172 atoms): 105 to 1,336 s each on 16 vCPUs (AMD EPYC, Intel Xeon).", "HSE06 single point, 4 runs (172 atoms): 536 to 884 s each on 16 vCPUs (AMD EPYC)."]}